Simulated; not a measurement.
{"film": "amorphous In–Ga–Zn oxide (In:Ga:Zn = 2:1:3)", "defect": "one H in an oxygen vacancy", "series": "Single H atoms in oxygen vacancies in amorphous In–Ga–Zn oxide (In:Ga:Zn = 2:1:3), from site to site", "method": "Plane-wave PAW DFT in our DFT code, at the one k-point (¼, ¼, ¼) and at the film's own fixed lattice. r²SCAN found the structures, with the middle of a smooth cutoff at 330 eV in the searches and then at 540 eV. HSE06, DD-PBE0 and HISS are single points at those structures, at 510 eV. DD-PBE0 has 1/ε∞ = 0.26 of exact exchange, by the film's calculated ε∞, and HISS is a double range-separated hybrid. An even number of electrons was relaxed without spin, and then tested for a lower magnetic state in r²SCAN, but in the hybrids only at saddles with a narrow gap. \"HSE06, relaxed\" is no single point, but has each structure converged again in HSE06. At each charge DFT relaxed starting structures about the site, and for a full shell that stayed there a learned potential proposed more. The lowest form at the site was taken, which needn't be the lowest in the cell. Where hops were searched, it then settled, step by step, into any lower minimum that it reaches with its electrons kept, either over less than 0.2 eV or, if that minimum is no hop away, by a way no higher than its lowest hop. Values are for the settled form unless they say otherwise. Only forms with the H on metal were searched, and a hydroxyl beside trapped electrons may lie lower. Further electrons count as the defect's if a metal within 4.2 Å of the H has a good share of them, so their trap may be a new bond beside it. Some starts at −1 moved metals or an O by 1 to 3 Å to make room for one, and how fast such a form arises is unknown. The learned potential followed up only the first round of those starts, and only where that gave a new or lower form. A formation energy has the Fermi level at the conduction edge, counts O from ½O₂ and H from ½H₂ at rest, and has Kumagai and Oba's correction for a charge's images. A level (q/q′) is the Fermi level at which those charges tie. Levels are counted from the same method's conduction edge in the perfect cell, with its atoms at rest, so a negative one is in the gap and a positive one in the band. That edge is at Γ, from a 2×2×2 mesh. Electrons that spread over more than a quarter of the atoms are the band's, and give no value. Atoms' shares and charges, lengths and harmonic wavenumbers are r²SCAN's. A free energy adds the ideal gas and three modes for each atom that comes or goes, and no other change in the film's vibrations or edges. To see whether the glass itself had relaxed, each full shell's form was undone, with any missing O put back in the best of up to 25 holes. A form one hop away wasn't, and may include such a gain. It's the end of one of the lowest few hops, and others may end lower. In, Ga and Zn count as bonded to O within 2.65, 2.35 and 2.5 Å, and to H within 2.45, 2.2 and 2.25. A bond to O is broken or made if it passes that by 0.15 Å on both sides. Coordinates are in Å from the O, the vacant site, the H or the middle of two H.", "film's_making": "The film is modelled by 7 cubic, periodic and stoichiometric cells of 162 atoms, with no surface and no hydrogen of their own. A learned potential cooled each from a melt, at 10 K/ps from 1,900 to 700 K, at no pressure. 3 more of this film's cells were dropped for beginning to crystallise. r²SCAN relaxed the cells to zero pressure, though a cube keeps a shear stress of about 1 GPa, and aged them: it put a vacancy (neutral, and +2) or a proton at each O, or a hydride beside each metal atom, relaxed, undid that and relaxed again, and kept any form that was over 0.04 eV lower with no O–O or metal–metal bond. A wider search can still find lower ones. A sputtered or ALD film isn't made so, and its structure may differ.", "known_errors": "At 34 sites r²SCAN's search was repeated with twice the effort and another seed. Of their 60 forms, 49 kept their energy within 0.05 eV. Seven came out lower, by up to 0.4 eV (about 30% of r²SCAN's gap), and four higher, by up to 0.75. Forms in five compositions were relaxed again in cells eight times as large, in r²SCAN at the lower cutoff and with no new search. Some bare vacancies then gave their electrons to the band, and fell by 0.4 to 1.5 eV (30% of r²SCAN's gap or more), so the small cell can hold forms that a film wouldn't. They were all three neutral ones whose filled level lay within 0.3 eV of the conduction edge, three of 13 from there to 0.7, and seven of nine at +1 within 0.6, but none of 13 deeper forms. With electrons kept at the defect, 39 levels moved by 0.05 eV (root mean square; 4% of that gap), and 81 formation energies by 0.06, but 20 others, in which more than five atoms move over 0.5 Å, by 0.18 (15%). At the same structures, 16 r²SCAN levels differed in VASP by 0.04 eV, and 40 formation energies by 0.07 (root mean squares; 3 and 5% of the gap). From each method's conduction edge, 29 levels lay on average 0.57 eV higher in r²SCAN than in the RPA with G₀W₀'s edge, and 0.40 higher in HSE06 (19 and 14% of G₀W₀'s gap). DD-PBE0's and HISS's differed from the RPA's by 2 and 5% of it (root mean squares), though their gaps are 17% wider. Those tests were made before starts that rearrange the film were added at −1. With about twice the starts, that form's energy then stayed within 0.05 eV at 11 of 16 sites, fell at two, by up to 0.7 eV (about half of r²SCAN's gap), and rose at three, by up to 0.5. In cells eight times as large, 20 forms with two electrons trapped beside one H were relaxed again too. Five of the nine whose filled level lay over r²SCAN's conduction edge or within 0.3 eV of it gave them to the band, but none of 11 deeper ones. With their electrons kept, their levels moved by 0.05 eV (root mean square; 3% of r²SCAN's gap). ", "lab_check": "We found no measured thermodynamic level or formation energy of this defect in an amorphous film, so those and their trends with composition are unchecked. In crystalline ZnO, r²SCAN makes H on an O site a shallow donor, as is observed. Five of hydrogen's harmonic wavenumbers in crystalline ZnO and In₂O₃ were 5.3% from measured ones in r²SCAN (root mean square, with the stretches' anharmonicity taken out), which just misses our bar of 5%. This defect's two were 8% low and 5% high. HSE06's gap of amorphous InGaZnO₄ is 21% under measured ones, and DD-PBE0's and HISS's are 8 to 9% over.", "cell": {"atoms": "In24 Ga12 Zn36 O90", "side_Å": 12.76, "film's_density_g/cm³": 6.06}, "site": "cell 7, site 72 (InGaZn), an O that was chosen at random, apart from its cell's others", "that_O_in_the_perfect_film": {"its_metals_(and_how_many_O_each_has)": "Ga at 1.84 Å (4 O), Zn at 2.00 Å (4 O), In at 2.18 Å (6 O)", "Bader_charge_e": -1.3, "electron's_potential_energy_over_the_mean_at_O_eV": -0.04, "atoms_within_3.5_Å_xyz": "O 0.00 0.00 0.00; Ga 0.17 0.77 -1.66; Zn 1.49 -1.19 0.59; In -0.33 0.45 2.11; In -2.48 -1.24 -0.07; O -0.08 -0.77 -2.75; O -1.86 -1.08 1.95; O -1.07 2.47 1.19; O 0.89 -2.83 -0.18; O -2.82 0.85 -0.48; O 1.20 -1.14 2.56; O 1.52 1.71 2.06; O 1.80 1.04 -2.47; Zn 1.03 -2.31 -2.02; O -0.91 2.10 -2.29; Zn -1.86 2.68 -0.69; O 3.29 -0.55 0.24; Ga 0.68 3.12 1.12"}, "cell's_gap_eV": {"r²SCAN": 1.11, "HSE06": 2.24, "DD-PBE0": 3.03, "HISS": 3.15, "HSE06, relaxed": 2.29}, "calculated_static_permittivity_in_the_correction": 14.4, "charges": [{"charge": "+1", "starting_structures": "28, of which 1 went to another place or bonding", "hydrogen_is": "H on metal", "hydrogen": [{"nearest_O_Å": 2.777, "its_metals": "Zn at 1.69 Å (3 O), In at 1.96 Å (5 O)", "Bader_charge_e": -0.44}], "from_the_chosen_site_Å": 0.33, "film's_change": {"furthest_move": "Ga by 2.15 Å", "move_over_0.5_Å": "1 Ga, 2 Zn, 1 In and 5 O", "bonds_broken": "2 In–O, 1 Ga–O and 3 Zn–O", "bonds_made": "4 In–O, 2 Ga–O and 1 Zn–O"}, "atoms_within_3.5_Å_xyz": "H 0.00 0.00 0.00; Zn 1.26 -1.07 0.31; In -0.51 0.38 1.85; O 1.31 1.72 1.74; O -1.23 2.42 0.71; O 1.03 -1.16 2.34; O 0.62 -2.74 -0.41; O -2.08 -1.11 1.60; O -0.21 -0.60 -2.97; O 3.07 -0.51 -0.06; In -2.78 -1.35 -0.40; O -2.94 0.77 -0.89; Ga 0.50 3.07 0.73; Zn 0.71 -2.15 -2.26; Zn -1.87 2.46 -1.19", "H's_wavenumbers_cm⁻¹": [1342, 1098, 639], "formation_energy_eV": {"r²SCAN": 2.69, "HSE06": 2.81, "DD-PBE0": 3.17, "HISS": 3.51, "HSE06, relaxed": 2.84}, "of_which_the_images'_correction_in_r²SCAN_eV": 0.09, "to_add_for_a_free_energy_eV": {"note": "Those two gases can't be in equilibrium together. In H₂, water sets a far lower potential for O, which wasn't calculated."}}, {"charge": "0", "starting_structures": "9, of which 4 gave electrons to the conduction band", "hydrogen_is": "H on metal", "hydrogen": [{"nearest_O_Å": 2.803, "its_metals": "Zn at 1.70 Å (3 O), In at 1.96 Å (5 O)", "Bader_charge_e": -0.46}], "trapped_electrons": {"of_the_highest_filled_level": "Ga with 3 O has 32% (and gains 0.56 e)"}, "from_the_chosen_site_Å": 0.36, "film's_change": {"furthest_move": "O by 0.99 Å", "move_over_0.5_Å": "3 O, 1 Ga and 1 Zn", "bonds_broken": "1 Ga–O and 2 Zn–O", "bonds_made": "1 In–O"}, "trapped_electrons'_Kohn–Sham_level_eV": {"r²SCAN": 0.24, "HSE06": -0.2, "DD-PBE0": -0.92, "HISS": -0.72, "HSE06, relaxed": -0.29}, "formation_energy_eV": {"r²SCAN": 4.7, "HSE06": 4.67, "DD-PBE0": 4.7, "HISS": 5.14, "HSE06, relaxed": 4.66}}, {"charge": "−1", "starting_structures": "101, of which 73 gave electrons to the conduction band, 3 trapped their charge elsewhere in the film and 6 went to another place or bonding", "hydrogen_is": "H on metal", "hydrogen": [{"nearest_O_Å": 2.787, "its_metals": "Zn at 1.71 Å (3 O), In at 1.95 Å (5 O)", "Bader_charge_e": -0.47}], "trapped_electrons": {"of_the_highest_filled_level": "Ga with 2 O has 31% (and gains 1.04 e), Zn with 4 O has 8% (and gains 0.09 e)", "closest_of_those_metals": "Ga–Zn at 2.71 Å, against 3.29 in the perfect film"}, "from_the_chosen_site_Å": 0.38, "film's_change": {"furthest_move": "O by 2.12 Å", "move_over_0.5_Å": "5 O, 3 Ga and 1 Zn", "bonds_broken": "3 Ga–O and 3 Zn–O", "bonds_made": "1 In–O and 1 Ga–O"}, "atoms_within_3.5_Å_xyz": "H 0.00 0.00 0.00; Zn 1.31 -1.05 0.29; In -0.45 0.41 1.85; Ga 0.72 1.13 -2.41; O 0.66 -2.65 -0.55; O -2.03 -1.09 1.58; O 1.13 -1.08 2.33; O -1.21 2.41 0.82; O 1.35 1.79 1.76; In -2.70 -1.31 -0.45; O -2.83 0.80 -0.88; O 3.12 -0.48 0.00; Zn -1.70 2.58 -1.18; Ga 0.50 3.17 0.81; O 0.08 -0.56 -3.30; Zn 0.99 -2.16 -2.45", "H's_wavenumbers_cm⁻¹": [1281, 1083, 637], "trapped_electrons'_Kohn–Sham_level_eV": {"r²SCAN": -0.09, "HSE06": -0.71, "DD-PBE0": -1.45, "HISS": -1.24, "HSE06, relaxed": -0.77}, "formation_energy_eV": {"r²SCAN": 5.12, "HSE06": 4.84, "DD-PBE0": 4.52, "HISS": 4.98, "HSE06, relaxed": 4.77}, "of_which_the_images'_correction_in_r²SCAN_eV": 0.06, "to_add_for_a_free_energy_eV": {"note": "Those two gases can't be in equilibrium together. In H₂, water sets a far lower potential for O, which wasn't calculated."}}], "level_(+1/−1)_from_the_conduction_edge_eV": {"r²SCAN": 1.22, "HSE06": 1.01, "DD-PBE0": 0.68, "HISS": 0.74, "HSE06, relaxed": 0.96}, "stable_charge_at_the_conduction_edge,_before_any_hop": {"r²SCAN": "+1", "HSE06": "+1", "DD-PBE0": "+1", "HISS": "+1", "HSE06, relaxed": "+1"}, "those_methods_agree_on_it": true, "formation_energy_of_this_site's_vacancy_with_no_H,_before_any_settling_elsewhere,_by_charge_eV": {"+2": {"r²SCAN": 3.74, "HSE06": 4.01, "DD-PBE0": 4.74, "HISS": 5.26, "HSE06, relaxed": 4.06}, "0": {"r²SCAN": 4.04, "HSE06": 3.85, "DD-PBE0": 3.88, "HISS": 4.31, "HSE06, relaxed": 3.85}}, "energy_of_filling_it_from_H₂,_for_each_H,_with_electrons_at_the_conduction_edge_eV": {"from charge 0 to +1": {"r²SCAN": -1.35, "HSE06": -1.04, "DD-PBE0": -0.71, "HISS": -0.81, "HSE06, relaxed": -1.01}, "from charge +2 to +1": {"r²SCAN": -1.05, "HSE06": -1.2, "DD-PBE0": -1.57, "HISS": -1.75, "HSE06, relaxed": -1.23}}, "repeats": [{"method": "Exact exchange with RPA correlation in our DFT code, on r²SCAN's orbitals, with a screening cutoff of 200 eV and at the same k-point and structures. The program warns of so coarse a mesh, but in one InGaZnO₄ cell a 2×2×2 one moved a level and two barriers by under 0.01 eV (about 1% of a barrier). The gap and the edge are G₀W₀'s, on r²SCAN, with a 2×2×2 mesh and a screening cutoff of 100 eV, and the images' correction is r²SCAN's.", "cell's_gap_eV": 2.67, "level_(+1/−1)_from_the_conduction_edge_eV": 0.71}], "notes": ["At charge +1, the film doesn't go back once the defect is undone, but in r²SCAN stays 0.67 eV over where it began.", "At charge 0, in r²SCAN, HSE06 and relaxed HSE06, the highest filled level lies over the conduction edge or within 0.6 eV of it, so in a larger cell the band may take its electrons.", "At charge −1, in r²SCAN, the highest filled level lies over the conduction edge or within 0.3 eV of it, so in a larger cell the band may take its electrons.", "At charge −1, a start whose charge was trapped further off, and so doesn't count as this defect's, lay 0.2 eV lower in the search.", "At charge −1, the film doesn't go back once the defect is undone, but in r²SCAN stays 1.10 eV over where it began."], "note_on_the_runs": "A run of rough relaxations has up to four, with the time of all and the steps of the longest.", "run_times": ["rough r²SCAN relaxations of a search, in our DFT code, 68 runs (162 atoms): 78 to 1,988 s each on 4 vCPUs (AMD EPYC, AMD EPYC 9755, Intel Xeon).", "relaxations with a learned potential, and not DFT (162 atoms): 7 s on one shared H100.", "r²SCAN relaxation and single point, in our DFT code, 6 runs (162 atoms): 279 to 500 s each on 8 vCPUs (AMD EPYC 9755, Intel Xeon).", "single points in HSE06, DD-PBE0, HISS, with the search for lower states, in our DFT code, 5 runs (162 atoms): 39 to 109 s each on one H100.", "HSE06 relaxation and single point, in our DFT code, 4 runs (162 atoms): 24 to 47 s each on one H100.", "r²SCAN force constants by finite differences, in our DFT code, 3 runs (162 atoms): 212 to 372 s each on 8 vCPUs (AMD EPYC 9755, Intel Xeon).", "the molecule O₂ in each method, in our DFT code (2 atoms): 46 s on one H200.", "the molecule H₂ in each method, in our DFT code (2 atoms): 46 s on one H200.", "single point with r²SCAN, then GW, in our DFT code (162 atoms): 38 s on one H100.", "single point with r²SCAN, then the RPA, in our DFT code, 2 runs (162 atoms): 88 to 115 s each on one H100.", "rough r²SCAN relaxations of a search, in our DFT code (162 atoms): 7 s on one H200.", "r²SCAN relaxation and single point, in our DFT code (162 atoms): 12 s on one H200.", "HSE06 relaxation and single point, in our DFT code (162 atoms): 19 s on one H200.", "single points in r²SCAN, HSE06, DD-PBE0, HISS, with the search for lower states, in our DFT code (162 atoms): 110 s on one H200.", "single points in HSE06, with the search for lower states, in our DFT code (162 atoms): 32 s on one H200."]}